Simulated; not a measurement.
{"material": "amorphous Al₀.₈B₀.₂O₁.₅ on GaN", "family": "amorphous insulators on GaN and silicon carbide", "design": {"channel": "GaN", "host": "Al", "guest": "B", "share": 0.2, "nitrogen": 0}, "what": "one periodic stack of amorphous Al₀.₈B₀.₂O₁.₅ and GaN(0001), with two interfaces", "formula": "Al40Ga120B10H18N120O84", "method": "Quenched from the melt with the learned potential PET-MAD, and partly relaxed in r²SCAN with the channel's inner planes held. The barriers use this stack's line-up, HSE06 edges for the channel, and dielectric-dependent PBE0 edges for the vibrating glass. The channel is two mirrored halves, whose backs are capped with hydrogen and face each other across a gap.", "check_against_measurements": {"summary": "Barriers for holes were compared with 18 photoemission values from three groups, mostly of simple oxides on GaN. A change of insulator within one group's values was 0.63 eV off, against 1.03 eV for predicting no change, but among the metal oxides alone it was hardly better than predicting no change. Barriers for electrons failed the same check (1.6 eV off, no better than no change), and oxynitrides, the interface's own dipole and the other properties are unchecked.", "properties": {"barrier for holes": {"bar": "missed, with an error in a change of 0.63 eV, where 0.5 was allowed and predicting no change gives 1.03", "least_change_taken_as_resolved": "0.65 eV"}}, "failed": {"barrier for electrons": "an error in a change of 1.63 eV, against a bar of 0.50 and 1.60 for predicting no change"}}, "known_limit": "Against 12 measured cases on GaN and SiC, ten of this method's conduction edges were within about 0.8 eV, as often high as low. MgO's was about 3 eV too low, and that of an oxide of Al and Ti 1.5 eV too high. So a change in the barrier for electrons between insulators was no better than predicting none.", "caveats": ["By our own rule, a cell is partly crystallised if its cations' strongest Bragg peak is over half a perfect crystal's. Glassy ones have 0.15 to 0.4 of it, and some lie between.", "The hybrid's gaps of these glasses can miss those of real films by about 2 eV either way. Silica's is 9.9 eV against a measured 8.9 (Afanas'ev and Stesmans, 2000), and MgO's barriers on GaN are 2.3 eV for holes and 0.1 for electrons, against a measured 1.2 and 2.8 (Supardan and colleagues, 2019)."], "against_photoemission": "This very pair wasn't compared. In the check's Al₂O₃ on GaN, the insulator's conduction edge over the channel's valence edge is 0.13 eV above the median of 3 series of measurements (whose values span 0.8 eV), and the barrier for holes is within 0.1 eV of the median of 2 series of measurements (whose values span 0.8 eV). This design may miss by another amount.", "quench_ps": 14.1, "partly_crystallised": false, "strongest_bragg_peak_of_the_cations": 0.226, "barriers_ev": {"electrons": 2.777, "holes": 1.749}, "r2scan_gap_at_one_k_point_ev": 2.325, "largest_force_left_ev_angstrom": 0.074, "structure_from_learned_potential": {"lattice_angstrom": [[9.567, 5.524, 0.0], [-9.567, 5.524, 0.0], [0.0, 0.0, 45.472]], "sites_fractional": [["Ga", 0.0051, 0.5077, 0.6165], ["Ga", 0.1697, 0.8358, 0.6143], ["Ga", 0.0043, 0.0032, 0.617], ["Ga", 0.1662, 0.3357, 0.6161], ["Ga", 0.3409, 0.6738, 0.6184], ["Ga", 0.3329, 0.1658, 0.6151], ["Ga", 0.5009, 0.4995, 0.6184], ["Ga", 0.6657, 0.835, 0.6166], ["Ga", 0.5038, 0.008, 0.617], ["Ga", 0.6672, 0.337, 0.6181], ["Ga", 0.835, 0.6697, 0.6146], ["Ga", 0.8356, 0.1767, 0.6164], ["N", 0.1739, 0.6695, 0.6026], ["N", 0.3364, 0.0008, 0.6014], ["N", 0.1682, 0.1708, 0.6021], ["N", 0.3364, 0.503, 0.6044], ["N", 0.5027, 0.8407, 0.6027], ["N", 0.5004, 0.3355, 0.6029], ["N", 0.6651, 0.6667, 0.6031], ["N", 0.8351, 0.005, 0.6047], ["N", 0.6694, 0.1738, 0.6023], ["N", 0.8349, 0.5008, 0.6026], ["N", 0.0005, 0.8368, 0.6017], ["N", 0.0023, 0.3396, 0.6022], ["Ga", 0.168, 0.6666, 0.5598], ["Ga", 0.3343, 0.0001, 0.5593], ["Ga", 0.1669, 0.1672, 0.5596], ["Ga", 0.3342, 0.5006, 0.5607], ["Ga", 0.4998, 0.8344, 0.5601], ["Ga", 0.5005, 0.334, 0.5601], ["Ga", 0.6658, 0.6661, 0.56], ["Ga", 0.8337, 0.0007, 0.5606], ["Ga", 0.6668, 0.1678, 0.5599], ["Ga", 0.8332, 0.499, 0.5599], ["Ga", 1.0, 0.834, 0.5593], ["Ga", 0.0001, 0.3342, 0.5597], ["N", 0.0, 0.5, 0.5458], ["N", 0.1667, 0.8333, 0.5458], ["N", 0.0, 0.0, 0.5458], ["N", 0.1667, 0.3333, 0.5458], ["N", 0.3333, 0.6667, 0.5458], ["N", 0.3333, 0.1667, 0.5458], ["N", 0.5, 0.5, 0.5458], ["N", 0.6667, 0.8333, 0.5458], ["N", 0.5, 0.0, 0.5458], ["N", 0.6667, 0.3333, 0.5458], ["N", 0.8333, 0.6667, 0.5458], ["N", 0.8333, 0.1667, 0.5458], ["Ga", 0.0, 0.5, 0.5028], ["Ga", 0.1667, 0.8333, 0.5028], ["Ga", 0.0, 0.0, 0.5028], ["Ga", 0.1667, 0.3333, 0.5028], ["Ga", 0.3333, 0.6667, 0.5028], ["Ga", 0.3333, 0.1667, 0.5028], ["Ga", 0.5, 0.5, 0.5028], ["Ga", 0.6667, 0.8333, 0.5028], ["Ga", 0.5, 0.0, 0.5028], ["Ga", 0.6667, 0.3333, 0.5028], ["Ga", 0.8333, 0.6667, 0.5028], ["Ga", 0.8333, 0.1667, 0.5028], ["N", 0.1667, 0.6667, 0.4887], ["N", 0.3333, 1.0, 0.4887], ["N", 0.1667, 0.1667, 0.4887], ["N", 0.3333, 0.5, 0.4887], ["N", 0.5, 0.8333, 0.4887], ["N", 0.5, 0.3333, 0.4887], ["N", 0.6667, 0.6667, 0.4887], ["N", 0.8333, 1.0, 0.4887], ["N", 0.6667, 0.1667, 0.4887], ["N", 0.8333, 0.5, 0.4887], ["N", 0.0, 0.8333, 0.4887], ["N", 1.0, 0.3333, 0.4887], ["Ga", 0.1667, 0.6667, 0.4457], ["Ga", 0.3333, 1.0, 0.4457], ["Ga", 0.1667, 0.1667, 0.4457], ["Ga", 0.3333, 0.5, 0.4457], ["Ga", 0.5, 0.8333, 0.4457], ["Ga", 0.5, 0.3333, 0.4457], ["Ga", 0.6667, 0.6667, 0.4457], ["Ga", 0.8333, 1.0, 0.4457], ["Ga", 0.6667, 0.1667, 0.4457], ["Ga", 0.8333, 0.5, 0.4457], ["Ga", 0.0, 0.8333, 0.4457], ["Ga", 1.0, 0.3333, 0.4457], ["N", 0.0, 0.5, 0.4316], ["N", 0.1667, 0.8333, 0.4316], ["N", 0.0, 0.0, 0.4316], ["N", 0.1667, 0.3333, 0.4316], ["N", 0.3333, 0.6667, 0.4316], ["N", 0.3333, 0.1667, 0.4316], ["N", 0.5, 0.5, 0.4316], ["N", 0.6667, 0.8333, 0.4316], ["N", 0.5, 0.0, 0.4316], ["N", 0.6667, 0.3333, 0.4316], ["N", 0.8333, 0.6667, 0.4316], ["N", 0.8333, 0.1667, 0.4316], ["Ga", 0.0, 0.5, 0.3886], ["Ga", 0.1667, 0.8333, 0.3886], ["Ga", 0.0, 0.0, 0.3886], ["Ga", 0.1667, 0.3333, 0.3886], ["Ga", 0.3333, 0.6667, 0.3886], ["Ga", 0.3333, 0.1667, 0.3886], ["Ga", 0.5, 0.5, 0.3886], ["Ga", 0.6667, 0.8333, 0.3886], ["Ga", 0.5, 0.0, 0.3886], ["Ga", 0.6667, 0.3333, 0.3886], ["Ga", 0.8333, 0.6667, 0.3886], ["Ga", 0.8333, 0.1667, 0.3886], ["N", 0.1667, 0.6667, 0.3745], ["N", 0.3333, 1.0, 0.3745], ["N", 0.1667, 0.1667, 0.3745], ["N", 0.3333, 0.5, 0.3745], ["N", 0.5, 0.8333, 0.3745], ["N", 0.5, 0.3333, 0.3745], ["N", 0.6667, 0.6667, 0.3745], ["N", 0.8333, 1.0, 0.3745], ["N", 0.6667, 0.1667, 0.3745], ["N", 0.8333, 0.5, 0.3745], ["N", 0.0, 0.8333, 0.3745], ["N", 1.0, 0.3333, 0.3745], ["H", 0.3333, 1.0, 0.3521], ["H", 0.1667, 0.1667, 0.3521], ["H", 0.3333, 0.5, 0.3521], ["H", 0.5, 0.8333, 0.3521], ["H", 0.6667, 0.6667, 0.3521], ["H", 0.6667, 0.1667, 0.3521], ["H", 0.8333, 0.5, 0.3521], ["H", 0.0, 0.8333, 0.3521], ["H", 1.0, 0.3333, 0.3521], ["Ga", 0.0021, 0.4967, 0.0012], ["Ga", 0.1641, 0.8326, 0.0025], ["Ga", 0.0053, 0.0064, 0.0013], ["Ga", 0.1693, 0.3287, 0.9981], ["Ga", 0.3339, 0.6688, 0.0009], ["Ga", 0.3349, 0.1688, 0.0021], ["Ga", 0.5046, 0.5012, 0.0028], ["Ga", 0.6656, 0.8319, 0.001], ["Ga", 0.5042, 0.9973, 0.998], ["Ga", 0.6629, 0.3301, 0.9988], ["Ga", 0.8354, 0.6754, 0.9971], ["Ga", 0.8356, 0.1695, 0.0008], ["N", 0.1659, 0.6656, 0.0152], ["N", 0.3369, 0.999, 0.0128], ["N", 0.1695, 0.1698, 0.016], ["N", 0.3329, 0.4995, 0.0127], ["N", 0.4998, 0.8337, 0.015], ["N", 0.5036, 0.3337, 0.0159], ["N", 0.6719, 0.6694, 0.0153], ["N", 0.8337, 0.0013, 0.0133], ["N", 0.6664, 0.1662, 0.0138], ["N", 0.8332, 0.5024, 0.0106], ["N", 0.9982, 0.8349, 0.015], ["N", 0.0044, 0.332, 0.0146], ["Ga", 0.1667, 0.6664, 0.0577], ["Ga", 0.3347, 0.0001, 0.0567], ["Ga", 0.167, 0.1676, 0.0578], ["Ga", 0.3324, 0.4993, 0.0566], ["Ga", 0.5, 0.8339, 0.0573], ["Ga", 0.501, 0.3332, 0.0579], ["Ga", 0.6684, 0.6675, 0.0575], ["Ga", 0.8334, 0.0002, 0.0569], ["Ga", 0.6662, 0.1665, 0.0567], ["Ga", 0.8327, 0.5008, 0.0558], ["Ga", 0.9988, 0.833, 0.0574], ["Ga", 0.0012, 0.3329, 0.0572], ["N", 0.0, 0.5, 0.0712], ["N", 0.1667, 0.8333, 0.0712], ["N", 0.0, 0.0, 0.0712], ["N", 0.1667, 0.3333, 0.0712], ["N", 0.3333, 0.6667, 0.0712], ["N", 0.3333, 0.1667, 0.0712], ["N", 0.5, 0.5, 0.0712], ["N", 0.6667, 0.8333, 0.0712], ["N", 0.5, 0.0, 0.0712], ["N", 0.6667, 0.3333, 0.0712], ["N", 0.8333, 0.6667, 0.0712], ["N", 0.8333, 0.1667, 0.0712], ["Ga", 0.0, 0.5, 0.1142], ["Ga", 0.1667, 0.8333, 0.1142], ["Ga", 0.0, 0.0, 0.1142], ["Ga", 0.1667, 0.3333, 0.1142], ["Ga", 0.3333, 0.6667, 0.1142], ["Ga", 0.3333, 0.1667, 0.1142], ["Ga", 0.5, 0.5, 0.1142], ["Ga", 0.6667, 0.8333, 0.1142], ["Ga", 0.5, 0.0, 0.1142], ["Ga", 0.6667, 0.3333, 0.1142], ["Ga", 0.8333, 0.6667, 0.1142], ["Ga", 0.8333, 0.1667, 0.1142], ["N", 0.1667, 0.6667, 0.1283], ["N", 0.3333, 1.0, 0.1283], ["N", 0.1667, 0.1667, 0.1283], ["N", 0.3333, 0.5, 0.1283], ["N", 0.5, 0.8333, 0.1283], ["N", 0.5, 0.3333, 0.1283], ["N", 0.6667, 0.6667, 0.1283], ["N", 0.8333, 1.0, 0.1283], ["N", 0.6667, 0.1667, 0.1283], ["N", 0.8333, 0.5, 0.1283], ["N", 0.0, 0.8333, 0.1283], ["N", 1.0, 0.3333, 0.1283], ["Ga", 0.1667, 0.6667, 0.1713], ["Ga", 0.3333, 1.0, 0.1713], ["Ga", 0.1667, 0.1667, 0.1713], ["Ga", 0.3333, 0.5, 0.1713], ["Ga", 0.5, 0.8333, 0.1713], ["Ga", 0.5, 0.3333, 0.1713], ["Ga", 0.6667, 0.6667, 0.1713], ["Ga", 0.8333, 1.0, 0.1713], ["Ga", 0.6667, 0.1667, 0.1713], ["Ga", 0.8333, 0.5, 0.1713], ["Ga", 0.0, 0.8333, 0.1713], ["Ga", 1.0, 0.3333, 0.1713], ["N", 0.0, 0.5, 0.1854], ["N", 0.1667, 0.8333, 0.1854], ["N", 0.0, 0.0, 0.1854], ["N", 0.1667, 0.3333, 0.1854], ["N", 0.3333, 0.6667, 0.1854], ["N", 0.3333, 0.1667, 0.1854], ["N", 0.5, 0.5, 0.1854], ["N", 0.6667, 0.8333, 0.1854], ["N", 0.5, 0.0, 0.1854], ["N", 0.6667, 0.3333, 0.1854], ["N", 0.8333, 0.6667, 0.1854], ["N", 0.8333, 0.1667, 0.1854], ["Ga", 0.0, 0.5, 0.2285], ["Ga", 0.1667, 0.8333, 0.2285], ["Ga", 0.0, 0.0, 0.2285], ["Ga", 0.1667, 0.3333, 0.2285], ["Ga", 0.3333, 0.6667, 0.2285], ["Ga", 0.3333, 0.1667, 0.2285], ["Ga", 0.5, 0.5, 0.2285], ["Ga", 0.6667, 0.8333, 0.2285], ["Ga", 0.5, 0.0, 0.2285], ["Ga", 0.6667, 0.3333, 0.2285], ["Ga", 0.8333, 0.6667, 0.2285], ["Ga", 0.8333, 0.1667, 0.2285], ["N", 0.1667, 0.6667, 0.2425], ["N", 0.3333, 1.0, 0.2425], ["N", 0.1667, 0.1667, 0.2425], ["N", 0.3333, 0.5, 0.2425], ["N", 0.5, 0.8333, 0.2425], ["N", 0.5, 0.3333, 0.2425], ["N", 0.6667, 0.6667, 0.2425], ["N", 0.8333, 1.0, 0.2425], ["N", 0.6667, 0.1667, 0.2425], ["N", 0.8333, 0.5, 0.2425], ["N", 0.0, 0.8333, 0.2425], ["N", 1.0, 0.3333, 0.2425], ["H", 0.3333, 1.0, 0.265], ["H", 0.1667, 0.1667, 0.265], ["H", 0.3333, 0.5, 0.265], ["H", 0.5, 0.8333, 0.265], ["H", 0.6667, 0.6667, 0.265], ["H", 0.6667, 0.1667, 0.265], ["H", 0.8333, 0.5, 0.265], ["H", 0.0, 0.8333, 0.265], ["H", 1.0, 0.3333, 0.265], ["Al", 0.6295, 0.1594, 0.7403], ["Al", 0.7765, 0.4069, 0.7813], ["Al", 0.5088, 0.35, 0.9434], ["O", 0.1587, 0.2082, 0.8931], ["O", 0.7952, 0.1755, 0.7483], ["O", 0.7221, 0.0025, 0.7002], ["O", 0.4775, 0.9898, 0.7483], ["O", 0.7203, 0.1853, 0.907], ["O", 0.8744, 0.4872, 0.7503], ["O", 0.0211, 0.3114, 0.8522], ["O", 0.2109, 0.7858, 0.8558], ["O", 0.6252, 0.1943, 0.7035], ["O", 0.3388, 0.0146, 0.6983], ["Al", 0.4521, 0.1996, 0.7863], ["Al", 0.9972, 0.3606, 0.6742], ["Al", 0.4146, 0.0685, 0.8418], ["Al", 0.4644, 0.7069, 0.8859], ["O", 0.9915, 0.0094, 0.7517], ["O", 0.0483, 0.8328, 0.699], ["O", 0.0759, 0.7911, 0.8162], ["Al", 0.1338, 0.0397, 0.8813], ["O", 0.3856, 0.758, 0.7906], ["Al", 0.1801, 0.923, 0.7908], ["B", 0.6076, 0.9604, 0.8581], ["Al", 0.4919, 0.8086, 0.9407], ["O", 0.8409, 0.7307, 0.9556], ["O", 0.0488, 0.0203, 0.9624], ["O", 0.8404, 0.6513, 0.6547], ["Al", 0.1607, 0.369, 0.8777], ["O", 0.2603, 0.449, 0.7946], ["O", 0.3834, 0.6853, 0.6583], ["O", 0.5453, 0.5036, 0.964], ["O", 0.6244, 0.2866, 0.9579], ["O", 0.6437, 0.3444, 0.6589], ["Al", 0.8536, 0.2419, 0.881], ["Al", 0.0822, 0.1662, 0.6788], ["Al", 0.1836, 0.9829, 0.6762], ["O", 0.1282, 0.3195, 0.6563], ["O", 0.8135, 0.3473, 0.855], ["O", 0.5753, 0.2236, 0.8286], ["O", 0.6172, 0.2666, 0.7677], ["Al", 0.1552, 0.6657, 0.9472], ["O", 0.3268, 0.7058, 0.9608], ["O", 0.0827, 0.0057, 0.7993], ["O", 0.3526, 0.0236, 0.8036], ["O", 0.8384, 0.2206, 0.6569], ["Al", 0.4031, 0.617, 0.7834], ["O", 0.1184, 0.7924, 0.963], ["O", 0.6448, 0.5537, 0.7085], ["O", 0.8739, 0.5611, 0.7003], ["O", 0.1544, 0.8793, 0.7529], ["Al", 0.2037, 0.1733, 0.9371], ["Al", 0.302, 0.2345, 0.7272], ["O", 0.4019, 0.2944, 0.8061], ["O", 0.0021, 0.2297, 0.7017], ["O", 0.3087, 0.1107, 0.8643], ["O", 0.0401, 0.0192, 0.6568], ["O", 0.3691, 0.4779, 0.7009], ["O", 0.5491, 0.9925, 0.9572], ["O", 0.5221, 0.4923, 0.6604], ["O", 0.8121, 0.7859, 0.8079], ["O", 0.6384, 0.8084, 0.6563], ["Al", 0.6931, 0.4093, 0.8456], ["O", 0.5907, 0.8328, 0.8629], ["O", 0.5159, 0.5843, 0.8065], ["O", 0.279, 0.5719, 0.8801], ["O", 0.1488, 0.8252, 0.654], ["O", 0.6906, 0.593, 0.7596], ["B", 0.1919, 0.3713, 0.7688], ["Al", 0.6761, 0.1646, 0.9429], ["Al", 0.0012, 0.6851, 0.6733], ["B", 0.5129, 0.7394, 0.6693], ["O", 0.7431, 0.0843, 0.8548], ["O", 0.3445, 0.2099, 0.9637], ["Al", 0.3711, 0.4173, 0.819], ["B", 0.4488, 0.4311, 0.6862], ["B", 0.712, 0.6362, 0.7318], ["O", 0.4972, 0.9805, 0.8533], ["O", 0.2503, 0.3136, 0.7526], ["O", 0.9954, 0.9334, 0.8607], ["Al", 0.0007, 0.8805, 0.7312], ["O", 0.0106, 0.3318, 0.9054], ["O", 0.5542, 0.3761, 0.8722], ["O", 0.625, 0.7909, 0.9622], ["O", 0.0457, 0.4932, 0.9614], ["O", 0.5375, 0.0558, 0.6564], ["O", 0.5444, 0.6872, 0.9165], ["Al", 0.7828, 0.0541, 0.7755], ["O", 0.7694, 0.5641, 0.8699], ["O", 0.8421, 0.2113, 0.9607], ["Al", 0.4809, 0.1729, 0.6774], ["B", 0.1206, 0.7146, 0.834], ["O", 0.3576, 0.1462, 0.7513], ["Al", 0.2374, 0.7113, 0.8875], ["Al", 0.7079, 0.1762, 0.8261], ["O", 0.317, 0.3855, 0.8556], ["Al", 0.9682, 0.4062, 0.8312], ["O", 0.1674, 0.1121, 0.7039], ["Al", 0.6872, 0.8617, 0.7206], ["Al", 0.5168, 0.9059, 0.7768], ["Al", 0.6899, 0.6234, 0.7974], ["Al", 0.7089, 0.5133, 0.6766], ["O", 0.1354, 0.9854, 0.9173], ["O", 0.6476, 0.0426, 0.7982], ["O", 0.6582, 0.8925, 0.758], ["O", 0.8441, 0.3163, 0.8026], ["O", 0.3275, 0.1324, 0.6543], ["Al", 0.6521, 0.6557, 0.9412], ["O", 0.4336, 0.3077, 0.6977], ["O", 0.0218, 0.524, 0.6576], ["B", 0.0046, 0.0398, 0.7808], ["O", 0.1419, 0.2957, 0.9567], ["B", 0.9, 0.4896, 0.7214], ["B", 0.6627, 0.4942, 0.8884], ["Al", 0.0085, 0.3307, 0.9438], ["Al", 0.3226, 0.9846, 0.7353], ["Al", 0.9632, 0.8679, 0.8267], ["O", 0.8006, 0.7845, 0.7256], ["O", 0.0707, 0.5803, 0.827], ["O", 0.4223, 0.6097, 0.7456], ["Al", 0.3681, 0.2859, 0.8783], ["O", 0.1071, 0.6632, 0.912], ["O", 0.7319, 0.4917, 0.8094], ["Al", 0.6879, 0.1079, 0.6788], ["O", 0.9593, 0.4141, 0.7108], ["O", 0.0732, 0.3689, 0.7623], ["O", 0.3782, 0.2904, 0.9164], ["O", 0.4042, 0.8086, 0.9064], ["O", 0.6457, 0.5081, 0.9176], ["B", 0.4324, 0.5993, 0.7169], ["Al", 0.0243, 0.8662, 0.9449], ["O", 0.5238, 0.726, 0.7017], ["O", 0.9351, 0.0979, 0.7931], ["Al", 0.9629, 0.2856, 0.7338]]}, "structure_after_r2scan": {"lattice_angstrom": [[9.567, 5.524, 0.0], [-9.567, 5.524, 0.0], [0.0, 0.0, 45.472]], "sites_fractional": [["Ga", 0.0023, 0.5044, 0.617], ["Ga", 0.1668, 0.8324, 0.6146], ["Ga", 0.0017, 0.0003, 0.6171], ["Ga", 0.1628, 0.3323, 0.6166], ["Ga", 0.3383, 0.6709, 0.6184], ["Ga", 0.3302, 0.1628, 0.6155], ["Ga", 0.4973, 0.4958, 0.6186], ["Ga", 0.6628, 0.8315, 0.6168], ["Ga", 0.5008, 0.0047, 0.617], ["Ga", 0.6643, 0.3338, 0.6184], ["Ga", 0.832, 0.6667, 0.6147], ["Ga", 0.8321, 0.1733, 0.6165], ["N", 0.171, 0.6664, 0.6028], ["N", 0.3334, 0.9979, 0.6016], ["N", 0.1659, 0.1682, 0.6023], ["N", 0.3332, 0.4998, 0.6046], ["N", 0.5003, 0.8379, 0.6027], ["N", 0.4977, 0.3325, 0.6031], ["N", 0.6621, 0.6635, 0.6032], ["N", 0.8325, 0.0021, 0.6048], ["N", 0.6666, 0.1711, 0.6023], ["N", 0.8325, 0.498, 0.6028], ["N", 0.9979, 0.834, 0.6018], ["N", 0.9994, 0.3366, 0.6024], ["Ga", 0.1677, 0.6663, 0.56], ["Ga", 0.334, 0.9997, 0.5594], ["Ga", 0.1667, 0.1671, 0.5598], ["Ga", 0.3337, 0.5001, 0.5608], ["Ga", 0.4996, 0.8343, 0.5601], ["Ga", 0.5002, 0.3336, 0.5603], ["Ga", 0.6655, 0.6657, 0.5601], ["Ga", 0.8333, 0.0004, 0.5607], ["Ga", 0.6665, 0.1676, 0.5599], ["Ga", 0.8329, 0.4986, 0.5601], ["Ga", 0.9997, 0.8338, 0.5594], ["Ga", 0.9999, 0.334, 0.5598], ["N", 0.0, 0.5, 0.5458], ["N", 0.1667, 0.8333, 0.5458], ["N", 0.0, 0.0, 0.5458], ["N", 0.1667, 0.3333, 0.5458], ["N", 0.3333, 0.6667, 0.5458], ["N", 0.3333, 0.1667, 0.5458], ["N", 0.5, 0.5, 0.5458], ["N", 0.6667, 0.8333, 0.5458], ["N", 0.5, 0.0, 0.5458], ["N", 0.6667, 0.3333, 0.5458], ["N", 0.8333, 0.6667, 0.5458], ["N", 0.8333, 0.1667, 0.5458], ["Ga", 0.0, 0.5, 0.5028], ["Ga", 0.1667, 0.8333, 0.5028], ["Ga", 0.0, 0.0, 0.5028], ["Ga", 0.1667, 0.3333, 0.5028], ["Ga", 0.3333, 0.6667, 0.5028], ["Ga", 0.3333, 0.1667, 0.5028], ["Ga", 0.5, 0.5, 0.5028], ["Ga", 0.6667, 0.8333, 0.5028], ["Ga", 0.5, 0.0, 0.5028], ["Ga", 0.6667, 0.3333, 0.5028], ["Ga", 0.8333, 0.6667, 0.5028], ["Ga", 0.8333, 0.1667, 0.5028], ["N", 0.1667, 0.6667, 0.4887], ["N", 0.3333, 1.0, 0.4887], ["N", 0.1667, 0.1667, 0.4887], ["N", 0.3333, 0.5, 0.4887], ["N", 0.5, 0.8333, 0.4887], ["N", 0.5, 0.3333, 0.4887], ["N", 0.6667, 0.6667, 0.4887], ["N", 0.8333, 1.0, 0.4887], ["N", 0.6667, 0.1667, 0.4887], ["N", 0.8333, 0.5, 0.4887], ["N", 0.0, 0.8333, 0.4887], ["N", 1.0, 0.3333, 0.4887], ["Ga", 0.1667, 0.6667, 0.4457], ["Ga", 0.3333, 1.0, 0.4457], ["Ga", 0.1667, 0.1667, 0.4457], ["Ga", 0.3333, 0.5, 0.4457], ["Ga", 0.5, 0.8333, 0.4457], ["Ga", 0.5, 0.3333, 0.4457], ["Ga", 0.6667, 0.6667, 0.4457], ["Ga", 0.8333, 1.0, 0.4457], ["Ga", 0.6667, 0.1667, 0.4457], ["Ga", 0.8333, 0.5, 0.4457], ["Ga", 0.0, 0.8333, 0.4457], ["Ga", 1.0, 0.3333, 0.4457], ["N", 0.0, 0.5, 0.4316], ["N", 0.1667, 0.8333, 0.4316], ["N", 0.0, 0.0, 0.4316], ["N", 0.1667, 0.3333, 0.4316], ["N", 0.3333, 0.6667, 0.4316], ["N", 0.3333, 0.1667, 0.4316], ["N", 0.5, 0.5, 0.4316], ["N", 0.6667, 0.8333, 0.4316], ["N", 0.5, 0.0, 0.4316], ["N", 0.6667, 0.3333, 0.4316], ["N", 0.8333, 0.6667, 0.4316], ["N", 0.8333, 0.1667, 0.4316], ["Ga", 0.0, 0.5, 0.3886], ["Ga", 0.1667, 0.8333, 0.3886], ["Ga", 0.0, 0.0, 0.3886], ["Ga", 0.1667, 0.3333, 0.3886], ["Ga", 0.3333, 0.6667, 0.3886], ["Ga", 0.3333, 0.1667, 0.3886], ["Ga", 0.5, 0.5, 0.3886], ["Ga", 0.6667, 0.8333, 0.3886], ["Ga", 0.5, 0.0, 0.3886], ["Ga", 0.6667, 0.3333, 0.3886], ["Ga", 0.8333, 0.6667, 0.3886], ["Ga", 0.8333, 0.1667, 0.3886], ["N", 0.1667, 0.6667, 0.3745], ["N", 0.3333, 1.0, 0.3745], ["N", 0.1667, 0.1667, 0.3745], ["N", 0.3333, 0.5, 0.3745], ["N", 0.5, 0.8333, 0.3745], ["N", 0.5, 0.3333, 0.3745], ["N", 0.6667, 0.6667, 0.3745], ["N", 0.8333, 1.0, 0.3745], ["N", 0.6667, 0.1667, 0.3745], ["N", 0.8333, 0.5, 0.3745], ["N", 0.0, 0.8333, 0.3745], ["N", 1.0, 0.3333, 0.3745], ["H", 0.3333, 1.0, 0.3521], ["H", 0.1667, 0.1667, 0.3521], ["H", 0.3333, 0.5, 0.3521], ["H", 0.5, 0.8333, 0.3521], ["H", 0.6667, 0.6667, 0.3521], ["H", 0.6667, 0.1667, 0.3521], ["H", 0.8333, 0.5, 0.3521], ["H", 0.0, 0.8333, 0.3521], ["H", 1.0, 0.3333, 0.3521], ["Ga", 0.002, 0.4962, 0.0007], ["Ga", 0.1631, 0.8311, 0.0025], ["Ga", 0.0042, 0.0049, 0.0017], ["Ga", 0.168, 0.3272, 0.9982], ["Ga", 0.3333, 0.6682, 0.0005], ["Ga", 0.3341, 0.1671, 0.0023], ["Ga", 0.5035, 0.4998, 0.0027], ["Ga", 0.6645, 0.8303, 0.0006], ["Ga", 0.5037, 0.9959, 0.998], ["Ga", 0.6615, 0.3285, 0.9985], ["Ga", 0.8341, 0.6739, 0.9972], ["Ga", 0.835, 0.1689, 0.0009], ["N", 0.1655, 0.6645, 0.0151], ["N", 0.3362, 0.9973, 0.0128], ["N", 0.169, 0.1688, 0.0161], ["N", 0.3322, 0.4987, 0.0125], ["N", 0.4993, 0.8324, 0.0149], ["N", 0.5031, 0.3326, 0.0158], ["N", 0.6709, 0.6681, 0.0151], ["N", 0.8325, 0.0002, 0.0132], ["N", 0.6657, 0.1654, 0.0137], ["N", 0.8326, 0.5009, 0.0105], ["N", 0.9974, 0.8333, 0.015], ["N", 0.004, 0.3318, 0.0145], ["Ga", 0.1667, 0.6662, 0.0575], ["Ga", 0.3347, 0.9997, 0.0567], ["Ga", 0.1669, 0.1677, 0.0579], ["Ga", 0.3323, 0.4993, 0.0565], ["Ga", 0.4999, 0.8337, 0.0572], ["Ga", 0.501, 0.3332, 0.0578], ["Ga", 0.6683, 0.6674, 0.0573], ["Ga", 0.833, 1.0, 0.0568], ["Ga", 0.666, 0.1664, 0.0567], ["Ga", 0.8326, 0.5006, 0.0557], ["Ga", 0.9986, 0.8327, 0.0574], ["Ga", 0.0012, 0.333, 0.0571], ["N", 0.0, 0.5, 0.0712], ["N", 0.1667, 0.8333, 0.0712], ["N", 0.0, 0.0, 0.0712], ["N", 0.1667, 0.3333, 0.0712], ["N", 0.3333, 0.6667, 0.0712], ["N", 0.3333, 0.1667, 0.0712], ["N", 0.5, 0.5, 0.0712], ["N", 0.6667, 0.8333, 0.0712], ["N", 0.5, 0.0, 0.0712], ["N", 0.6667, 0.3333, 0.0712], ["N", 0.8333, 0.6667, 0.0712], ["N", 0.8333, 0.1667, 0.0712], ["Ga", 0.0, 0.5, 0.1142], ["Ga", 0.1667, 0.8333, 0.1142], ["Ga", 0.0, 0.0, 0.1142], ["Ga", 0.1667, 0.3333, 0.1142], ["Ga", 0.3333, 0.6667, 0.1142], ["Ga", 0.3333, 0.1667, 0.1142], ["Ga", 0.5, 0.5, 0.1142], ["Ga", 0.6667, 0.8333, 0.1142], ["Ga", 0.5, 0.0, 0.1142], ["Ga", 0.6667, 0.3333, 0.1142], ["Ga", 0.8333, 0.6667, 0.1142], ["Ga", 0.8333, 0.1667, 0.1142], ["N", 0.1667, 0.6667, 0.1283], ["N", 0.3333, 1.0, 0.1283], ["N", 0.1667, 0.1667, 0.1283], ["N", 0.3333, 0.5, 0.1283], ["N", 0.5, 0.8333, 0.1283], ["N", 0.5, 0.3333, 0.1283], ["N", 0.6667, 0.6667, 0.1283], ["N", 0.8333, 1.0, 0.1283], ["N", 0.6667, 0.1667, 0.1283], ["N", 0.8333, 0.5, 0.1283], ["N", 0.0, 0.8333, 0.1283], ["N", 1.0, 0.3333, 0.1283], ["Ga", 0.1667, 0.6667, 0.1713], ["Ga", 0.3333, 1.0, 0.1713], ["Ga", 0.1667, 0.1667, 0.1713], ["Ga", 0.3333, 0.5, 0.1713], ["Ga", 0.5, 0.8333, 0.1713], ["Ga", 0.5, 0.3333, 0.1713], ["Ga", 0.6667, 0.6667, 0.1713], ["Ga", 0.8333, 1.0, 0.1713], ["Ga", 0.6667, 0.1667, 0.1713], ["Ga", 0.8333, 0.5, 0.1713], ["Ga", 0.0, 0.8333, 0.1713], ["Ga", 1.0, 0.3333, 0.1713], ["N", 0.0, 0.5, 0.1854], ["N", 0.1667, 0.8333, 0.1854], ["N", 0.0, 0.0, 0.1854], ["N", 0.1667, 0.3333, 0.1854], ["N", 0.3333, 0.6667, 0.1854], ["N", 0.3333, 0.1667, 0.1854], ["N", 0.5, 0.5, 0.1854], ["N", 0.6667, 0.8333, 0.1854], ["N", 0.5, 0.0, 0.1854], ["N", 0.6667, 0.3333, 0.1854], ["N", 0.8333, 0.6667, 0.1854], ["N", 0.8333, 0.1667, 0.1854], ["Ga", 0.0, 0.5, 0.2285], ["Ga", 0.1667, 0.8333, 0.2285], ["Ga", 0.0, 0.0, 0.2285], ["Ga", 0.1667, 0.3333, 0.2285], ["Ga", 0.3333, 0.6667, 0.2285], ["Ga", 0.3333, 0.1667, 0.2285], ["Ga", 0.5, 0.5, 0.2285], ["Ga", 0.6667, 0.8333, 0.2285], ["Ga", 0.5, 0.0, 0.2285], ["Ga", 0.6667, 0.3333, 0.2285], ["Ga", 0.8333, 0.6667, 0.2285], ["Ga", 0.8333, 0.1667, 0.2285], ["N", 0.1667, 0.6667, 0.2425], ["N", 0.3333, 1.0, 0.2425], ["N", 0.1667, 0.1667, 0.2425], ["N", 0.3333, 0.5, 0.2425], ["N", 0.5, 0.8333, 0.2425], ["N", 0.5, 0.3333, 0.2425], ["N", 0.6667, 0.6667, 0.2425], ["N", 0.8333, 1.0, 0.2425], ["N", 0.6667, 0.1667, 0.2425], ["N", 0.8333, 0.5, 0.2425], ["N", 0.0, 0.8333, 0.2425], ["N", 1.0, 0.3333, 0.2425], ["H", 0.3333, 1.0, 0.265], ["H", 0.1667, 0.1667, 0.265], ["H", 0.3333, 0.5, 0.265], ["H", 0.5, 0.8333, 0.265], ["H", 0.6667, 0.6667, 0.265], ["H", 0.6667, 0.1667, 0.265], ["H", 0.8333, 0.5, 0.265], ["H", 0.0, 0.8333, 0.265], ["H", 1.0, 0.3333, 0.265], ["Al", 0.6174, 0.1482, 0.7405], ["Al", 0.7619, 0.3936, 0.7813], ["Al", 0.5025, 0.3443, 0.9429], ["O", 0.1513, 0.2007, 0.8905], ["O", 0.7833, 0.166, 0.7491], ["O", 0.7119, 0.996, 0.7008], ["O", 0.466, 0.9785, 0.7486], ["O", 0.7207, 0.1732, 0.9073], ["O", 0.8596, 0.4773, 0.7505], ["O", 0.0106, 0.3096, 0.8525], ["O", 0.2271, 0.8005, 0.8544], ["O", 0.6155, 0.1864, 0.7039], ["O", 0.3304, 0.0073, 0.6988], ["Al", 0.4435, 0.1885, 0.7885], ["Al", 0.988, 0.3525, 0.6746], ["Al", 0.3945, 0.0432, 0.8424], ["Al", 0.4615, 0.7006, 0.8855], ["O", 0.98, 0.001, 0.7527], ["O", 0.0398, 0.8256, 0.6992], ["O", 0.068, 0.7802, 0.8168], ["Al", 0.1238, 0.0297, 0.8812], ["O", 0.3755, 0.7492, 0.7921], ["Al", 0.1676, 0.9131, 0.7908], ["B", 0.6157, 0.9572, 0.8584], ["Al", 0.4916, 0.8065, 0.9402], ["O", 0.838, 0.7261, 0.9553], ["O", 0.0455, 0.0159, 0.9628], ["O", 0.8326, 0.6446, 0.6548], ["Al", 0.1546, 0.366, 0.8768], ["O", 0.2476, 0.4413, 0.7944], ["O", 0.378, 0.6822, 0.6583], ["O", 0.5411, 0.4985, 0.9638], ["O", 0.6212, 0.2828, 0.9575], ["O", 0.6367, 0.3383, 0.6591], ["Al", 0.8517, 0.2339, 0.8808], ["Al", 0.0754, 0.1595, 0.6795], ["Al", 0.1758, 0.9754, 0.6766], ["O", 0.1192, 0.3113, 0.6566], ["O", 0.7903, 0.3289, 0.8557], ["O", 0.5539, 0.2123, 0.827], ["O", 0.6036, 0.2544, 0.7677], ["Al", 0.155, 0.6657, 0.9464], ["O", 0.3257, 0.7045, 0.9603], ["O", 0.0671, 0.9907, 0.8004], ["O", 0.3393, 0.008, 0.8041], ["O", 0.8301, 0.2132, 0.6571], ["Al", 0.391, 0.6085, 0.7832], ["O", 0.1162, 0.7898, 0.9629], ["O", 0.6368, 0.5486, 0.7084], ["O", 0.864, 0.5539, 0.7006], ["O", 0.1423, 0.8705, 0.753], ["Al", 0.1987, 0.1659, 0.9381], ["Al", 0.293, 0.2248, 0.7283], ["O", 0.3797, 0.2802, 0.8051], ["O", 0.9934, 0.2219, 0.702], ["O", 0.2985, 0.0987, 0.8648], ["O", 0.0355, 0.0143, 0.6571], ["O", 0.3605, 0.4726, 0.701], ["O", 0.5482, 0.9898, 0.9574], ["O", 0.5129, 0.484, 0.6607], ["O", 0.799, 0.7724, 0.8092], ["O", 0.6328, 0.8038, 0.6564], ["Al", 0.6725, 0.3942, 0.8449], ["O", 0.5855, 0.8247, 0.8621], ["O", 0.5029, 0.5734, 0.8061], ["O", 0.2761, 0.5709, 0.8797], ["O", 0.1404, 0.8184, 0.6542], ["O", 0.6773, 0.5886, 0.7594], ["B", 0.1791, 0.3626, 0.7686], ["Al", 0.6748, 0.1612, 0.9429], ["Al", 0.9924, 0.6785, 0.6738], ["B", 0.5072, 0.7356, 0.6695], ["O", 0.7518, 0.0757, 0.8549], ["O", 0.3419, 0.2026, 0.9637], ["Al", 0.3578, 0.4074, 0.8183], ["B", 0.4397, 0.424, 0.6867], ["B", 0.7029, 0.6316, 0.7317], ["O", 0.5173, 0.9974, 0.8531], ["O", 0.2385, 0.3061, 0.7523], ["O", 0.9857, 0.9112, 0.8622], ["Al", 0.993, 0.8779, 0.731], ["O", 0.0097, 0.3285, 0.9055], ["O", 0.5399, 0.3625, 0.8727], ["O", 0.6233, 0.7872, 0.9619], ["O", 0.0459, 0.4929, 0.9607], ["O", 0.5302, 0.0499, 0.6565], ["O", 0.5417, 0.6825, 0.9162], ["Al", 0.7723, 0.0474, 0.7768], ["O", 0.7541, 0.5516, 0.8686], ["O", 0.8415, 0.2109, 0.9608], ["Al", 0.4724, 0.1659, 0.678], ["B", 0.1193, 0.7154, 0.8358], ["O", 0.3461, 0.1348, 0.7525], ["Al", 0.2393, 0.7132, 0.8864], ["Al", 0.6863, 0.1604, 0.8286], ["O", 0.3102, 0.382, 0.8554], ["Al", 0.95, 0.4006, 0.8324], ["O", 0.1568, 0.1017, 0.705], ["Al", 0.6785, 0.8563, 0.7214], ["Al", 0.5057, 0.8964, 0.7775], ["Al", 0.6766, 0.6131, 0.7972], ["Al", 0.7, 0.5071, 0.6766], ["O", 0.131, 0.9837, 0.9178], ["O", 0.6354, 0.0339, 0.7991], ["O", 0.6487, 0.885, 0.7589], ["O", 0.8296, 0.3086, 0.8038], ["O", 0.3205, 0.1266, 0.6547], ["Al", 0.6482, 0.6496, 0.9408], ["O", 0.424, 0.3007, 0.6986], ["O", 0.0144, 0.517, 0.6582], ["B", 0.9917, 0.0294, 0.7819], ["O", 0.1389, 0.2911, 0.9569], ["B", 0.8862, 0.4794, 0.7217], ["B", 0.6508, 0.4829, 0.8879], ["Al", 0.0076, 0.3286, 0.9436], ["Al", 0.3119, 0.9755, 0.7358], ["Al", 0.9506, 0.8529, 0.8276], ["O", 0.7924, 0.7796, 0.7255], ["O", 0.0594, 0.5763, 0.8351], ["O", 0.4069, 0.6055, 0.7453], ["Al", 0.3527, 0.2751, 0.8782], ["O", 0.1103, 0.6706, 0.9111], ["O", 0.7147, 0.4787, 0.8089], ["Al", 0.6793, 0.1013, 0.679], ["O", 0.9426, 0.401, 0.711], ["O", 0.0603, 0.3603, 0.7621], ["O", 0.3671, 0.2867, 0.9167], ["O", 0.406, 0.808, 0.9056], ["O", 0.6392, 0.4997, 0.9173], ["B", 0.422, 0.5944, 0.7168], ["Al", 0.0206, 0.8622, 0.9449], ["O", 0.5165, 0.7207, 0.7018], ["O", 0.9236, 0.0883, 0.7944], ["Al", 0.9496, 0.2744, 0.734]]}, "definitions": "The barrier for holes is the channel's valence edge less the insulator's, and that for electrons is the insulator's conduction edge less the channel's. By our own rule, the glass's valence edge passes over one filled level for every 20 anions, which in oxides usually puts it 0.2 to 0.7 eV under the highest, and with nitrogen can put it further. Its conduction edge passes over up to as many empty levels that are spread over fewer than ten atoms.", "run_times": ["r²SCAN and HSE06 on the channel's crystal (4 atoms): 11 s on 16 vCPUs (Intel Xeon).", "melt, quench and vibrations of the glass with PET-MAD, 6 runs (125 atoms): 2,218 to 2,417 s each on 4 vCPUs (AMD EPYC).", "r²SCAN relaxation of the glass in the DFT code, 6 runs (125 atoms): 104 to 280 s each on 16 vCPUs (AMD EPYC).", "levels of the glass in the DFT code, once with HSE06 and twice with dielectric-dependent PBE0, 6 runs (125 atoms): 142 to 406 s each on 16 vCPUs (AMD EPYC, Intel Xeon).", "melt and quench of the insulator on the channel with PET-MAD, 10 runs (302 atoms): 842 to 2,410 s each on 16 vCPUs (AMD EPYC, Intel Xeon).", "r²SCAN relaxation of the stack in the DFT code, 10 runs (392 atoms): 344 to 1,268 s each on 16 vCPUs (AMD EPYC, Intel Xeon)."]}